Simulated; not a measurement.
{"material": "amorphous B₅₈Ge₁₈Si₁₈Zn₆ oxide", "nominal_atomic_percent": {"B": 21.89, "Ge": 6.79, "O": 62.26, "Si": 6.79, "Zn": 2.26}, "how_its_cells_were_made": "The learned potential PET-MAD-S 1.6 cooled 6 melts of about 100 atoms (starting temperature 2900 to 3400 K) at 81 to 93 K/ps, with its pressure corrected to DFT's, to 45% of their starting temperature, and then to 300 K in a few ps. VASP, in r²SCAN+rVV10 without spin, then relaxed each glass's atoms and volume at 0 K. Springs kept the hot anions from pairing. So fast a quench leaves more disorder than a real glass has, and the composition may really crystallise or unmix.", "cell": "Number 3 of 6. One cell's values scatter about the glass's.", "atoms_in_the_cell": {"B": 22, "Ge": 6, "O": 62, "Si": 7, "Zn": 3}, "structure": {"method": "A learned potential's quench, last relaxed in r²SCAN+rVV10 by our DFT code.", "cubic_cell_side_angstrom": 10.826, "positions_angstrom": {"B": [[1.85, 0.33, 10.59], [9.87, 9.76, 1.75], [8.44, 9.16, 9.64], [5.57, 2.72, 3.43], [0.96, 2.39, 3.67], [1.89, 0.59, 2.27], [3.74, 6.05, 6.35], [3.64, 7.98, 10.43], [5.9, 6.21, 5.42], [3.45, 0.12, 6.29], [7.88, 9.36, 3.23], [9.47, 2.48, 9.24], [1.83, 7.22, 0.99], [4.4, 6.35, 8.68], [8.07, 5.0, 6.01], [5.02, 3.42, 10.6], [9.51, 0.43, 10.59], [0.43, 8.02, 2.95], [2.75, 2.61, 10.21], [5.5, 1.91, 5.91], [7.49, 2.79, 1.9], [3.05, 9.81, 4.07]], "Ge": [[7.21, 1.07, 8.06], [10.4, 7.69, 7.94], [3.84, 4.6, 2.1], [5.86, 9.8, 10.15], [3.92, 7.17, 4.04], [1.33, 10.25, 8.08]], "O": [[5.17, 1.36, 2.9], [8.59, 4.13, 5.08], [8.41, 3.49, 1.24], [8.31, 2.31, 8.55], [10.82, 0.45, 7.59], [6.11, 3.39, 9.89], [2.92, 6.54, 5.34], [7.19, 8.66, 9.86], [1.42, 6.28, 0.1], [2.22, 3.88, 10.05], [4.01, 6.25, 2.58], [10.16, 10.71, 0.83], [7.52, 1.4, 1.78], [0.13, 9.21, 2.36], [3.81, 6.77, 9.88], [9.51, 8.43, 9.23], [5.77, 10.41, 0.94], [1.74, 2.32, 4.73], [10.82, 6.04, 8.26], [9.45, 7.69, 6.46], [3.44, 6.27, 7.64], [9.7, 1.77, 5.58], [1.23, 7.12, 2.29], [8.29, 8.58, 4.26], [2.06, 4.41, 1.83], [2.76, 8.13, 0.67], [10.71, 3.36, 3.76], [4.24, 3.47, 3.37], [5.67, 6.08, 8.54], [9.9, 1.68, 10.24], [3.29, 8.68, 3.41], [0.0, 7.71, 4.21], [1.06, 1.66, 2.49], [10.15, 10.03, 5.37], [2.18, 0.1, 1.07], [1.43, 10.11, 9.81], [10.81, 4.1, 6.4], [3.22, 9.91, 5.42], [8.54, 5.01, 7.31], [5.88, 2.6, 4.83], [10.24, 3.55, 8.88], [6.55, 3.39, 2.68], [6.19, 2.01, 7.04], [4.76, 4.49, 0.65], [8.51, 5.54, 10.39], [9.42, 5.85, 2.15], [6.76, 10.14, 3.35], [4.3, 9.09, 9.94], [8.57, 9.45, 2.04], [8.23, 0.05, 7.01], [4.92, 5.42, 5.97], [10.68, 4.26, 0.6], [2.57, 0.1, 3.4], [1.92, 1.55, 10.01], [2.83, 0.17, 7.49], [1.02, 8.61, 7.59], [5.55, 7.32, 4.67], [8.6, 10.54, 9.86], [5.99, 0.21, 8.94], [7.2, 5.93, 5.58], [4.04, 2.41, 10.54], [4.3, 1.13, 5.82]], "Si": [[6.31, 0.4, 2.21], [9.97, 3.32, 5.26], [9.14, 4.9, 0.87], [9.67, 8.5, 5.08], [9.71, 0.38, 6.41], [1.36, 4.68, 0.31], [10.09, 4.69, 7.75]], "Zn": [[6.9, 5.12, 9.56], [3.44, 1.83, 4.14], [0.18, 5.11, 2.78]]}}, "density": {"method": "The volume that VASP's r²SCAN+rVV10 gave after the learned potential's quench.", "known_error": "It was 4% from the measured density (root mean square) in 45 oxide glasses and dense films.", "g_per_cm3": 2.69}, "thermal_conductivity": {"method": "Calculated by the harmonic theory of Allen and Feldman, in r²SCAN+rVV10 without spin, by our plane-wave PAW DFT code. That relaxed the cell's atoms again at its volume, to 0.003 eV/Å, and found its force constants by perturbation theory, at 500 eV and Γ. They were interpolated to 4×4×4 wavevectors, with the long-ranged forces of the Born charges. A mode's diffusivity sums its couplings to the others by the heat flux, and we gave that sum's delta function a Gaussian's standard deviation of 1.7 meV, which is four spacings of the lower half of the modes. The modes have Bose–Einstein statistics, and the structure is frozen at every temperature. Anharmonicity, the long free paths of sound waves, any electrons' heat and a film's interfaces are left out.", "known_error": "It usually reads low, and it failed its check on films. For about 55 bulk oxide glasses at room temperature, it gave a median 0.8 of the measured value, and 0.65 to 1.1 for eight in ten. About a quarter of those were measured as diffusivities, which we multiplied by our own heat capacities. For 19 oxide and nitride films the median was 0.8 too, but that range was 0.5 to 1.6, and it predicted the changes between one laboratory's films no better than assuming none. In–Zn and In–Ga–Zn oxides read 0.45 to 0.75, and no oxide of Hf or Zr could be checked. Other temperatures are nearly unchecked, and the cold values can be much lower still, as Si₃N₄'s was at 100 K.", "cautions": ["Some of these results are doubtful; see the notes after them."], "at_300_k_w_per_m_k": 0.569, "along_x_y_and_z_at_300_k_w_per_m_k": [0.536, 0.538, 0.631], "by_temperature_w_per_m_k": {"100 K": 0.339, "150 K": 0.43, "200 K": 0.489, "250 K": 0.533, "300 K": 0.569, "400 K": 0.623, "500 K": 0.663, "600 K": 0.692}, "notes_on_the_results": {"cautions": ["In this cell, some interpolated modes away from Γ are imaginary, and are left out."]}}, "dielectric_response": {"method": "Perturbation theory in r²SCAN+rVV10 by our DFT code, on a shifted 2×2×2 mesh, with the ions' part from the harmonic modes at Γ. One soft mode can dominate that part in a cell.", "known_error": "These weren't themselves checked against measurements. In 356 oxide cells both constants were a median 2% above those of a method in VASP, whose static constant erred by about 25% against measured oxides. That one was 1.6 to 1.8 times too high for five of nine films with much La or Zr, and only 0.4 to 0.6 of the four highest measured constants, those of Nb₂O₅, SrTa₂O₆, LaLuO₃ and a bismuth borate.", "electronic_dielectric_constant": 2.43, "static_dielectric_constant": 4.91, "mean_born_charges_e": {"B": 2.26, "Ge": 3.33, "O": -1.59, "Si": 3.24, "Zn": 2.02}}, "run_times": ["r²SCAN+rVV10 relaxation, perturbation theory with a field and Allen–Feldman sums in our DFT code (100 atoms): 431 s on 16 vCPUs (AMD EPYC)."]}